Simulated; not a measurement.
{"formula": "Na2Np2O7", "space_group": "P2_1/c", "property": "magnetic ground state among collinear orders", "method": {"name": "r²SCAN", "program": "dft", "known_error": "On compounds of Ce, Yb and the actinides in our tests, it told rightly whether a magnet has a net moment or is an antiferromagnet in 29 of 41, and gave moments to 30 of 43 that have no magnetic order."}, "notes": ["The moments are spins alone, and a site's is that within a sphere whose radius is about 0.4 of its atom's shortest bond.", "A label such as O3 counts that element's sites, in the structure's order.", "The values with spin–orbit coupling rest on a further run, with no atom moved and the spins started along c. All the others leave it out. A small change in an actinide's spin doesn't show that the coupling matters little.", "A partly filled 5f shell has several states in r²SCAN, and a calculation can end in one that is up to 0.1 eV per atom above the lowest, with another gap and another ranking of the magnetic orders.", "The moments on neptunium are the spins alone, without the orbital moment, which opposes the spin and is usually as large or larger. The real moments on neptunium, and their order, may be quite different, or they may vanish.", "r²SCAN puts the filled 5f levels of neptunium too high and the empty ones too low, so the real gap may be much wider than r²SCAN's, as it was by 1.5 to 2 eV in our tests of three dioxides.", "With spin–orbit coupling a gap in r²SCAN is usually too narrow, so it needn't be nearer the real one than the gap without."], "caution": "Some of these results are doubtful; see the notes after them.", "values": {"magnetic_order": "antiferromagnetic", "kind_of_order_is_decided_in_this_method": true, "net_moment_μB_per_formula_unit": 0.0, "site_moments_μB": {"Np": [0.85, -0.85], "O3": [0.04, -0.04], "O4": [0.04, -0.04]}, "with_spin_orbit": {"sizes_of_spin_moments_μB": {"Np": 0.78}}, "without_it_on_the_same_k_points": {"sizes_of_spin_moments_μB": {"Np": 0.85}}, "list_of_orders": [{"order": "spins opposed in all of the Np–Np pairs at 3.65 Å, all at 3.93 Å, all at 4.25 Å and none at 6.18 Å", "energy_meV_per_magnetic_atom": -4.8}, {"order": "the ground state's order (spins opposed in all of the Np–Np pairs at 3.65 Å, all at 3.93 Å, all at 4.25 Å and all at 6.18 Å)", "energy_meV_per_magnetic_atom": -4.7}, {"order": "spins opposed in all of the Np–Np pairs at 3.65 Å, none at 3.93 Å, all at 4.25 Å and all at 6.18 Å", "energy_meV_per_magnetic_atom": -4.5}, {"order": "spins opposed in all of the Np–Np pairs at 3.65 Å, none at 3.93 Å, all at 4.25 Å and none at 6.18 Å", "energy_meV_per_magnetic_atom": -4.4}, {"order": "parallel spins", "energy_meV_per_magnetic_atom": 0}]}, "structure": {"cell": {"a": 6.31, "b": 7.831, "c": 6.897, "beta": 111.71}, "sites": [["Na", "4e", 0.4969, 0.1211, 0.7621], ["Np", "4e", 0.0032, 0.1224, 0.2757], ["O", "2a", 0, 0, 0], ["O", "4e", 0.0249, 0.1385, 0.6145], ["O", "4e", 0.3111, 0.6354, 0.3285], ["O", "4e", 0.315, 0.1147, 0.3802]], "relaxed_in": "r²SCAN", "starting_structure": "a guess, made by putting other elements into another crystal's structure, and relaxing or resizing it with learned potentials"}, "ground_state": {"method": "r²SCAN", "program": "dft", "energy_above_hull_meV_per_atom": 0}, "notes_on_the_results": {"notes": ["By their coarse meshes of k-points, the list's energies can be several meV off.", "Spins are opposed in all of the Np–Np pairs at 3.65 Å and in all at 3.93 Å. The spins form (010) layers 2.0 Å apart, two up and two down. The pairs that O bridges at over 140° are Np–O–Np at 4.25 Å (180°), all opposed.", "This is the lowest state found from 14 collinear starts. The list's distances and energies, per Np, are from rougher runs with fewer k-points, on the structure relaxed from parallel spins. With the full k-points, and relaxed only where that promised a gain, this state lies 4.8 meV per Np below parallel spins. Relaxing this order promised next to no gain, so its structure is the one to which the parallel start relaxed. The list leaves out further states, from −2.8 up."]}}